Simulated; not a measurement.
{"formula": "ScPd5In4", "space_group": "P4/mmm", "property": "orbital make-up of the electronic states", "method": {"name": "r²SCAN, with Löwdin's projections of the states", "program": "our DFT code", "known_error": "In our tests on 61 crystals, our DFT code and VASP agreed within 0.05 eV on a centre and 1 point on a share nine times in ten, but another choice of orbitals often changes a share by 10 to 60% of itself, and typically moves a centre by 0.1 eV, or by 0.3 for an early metal's d and 0.7 for a metal's p."}, "notes": ["Our DFT code projects the states on free atoms' orbitals, made orthogonal by Löwdin's method, and our own script averages over energy, so counts and shares are approximate.", "A shell's centre is the mean energy of the middle 80% of its filled states, over all its element's atoms, and its marks are the means around their 10% and 90% points. Its count includes its share of the bonds, so a formally empty shell has one too.", "Energies are from the Fermi level, and states are counted down to −12 eV, or −17 for Sc 3d, In 5s and In 5p. A shell may have gaps between its marks, so its centre is a mean and needn't be a level. Weight in a distant band can pull a mark far out, and the centre too.", "Densities of states are of both spins, and are converged to about 5%, except beside narrow peaks and in dips. Those at the Fermi level are averaged over about 0.1 eV, so beside a steep edge they take in its tail.", "The rest of the states lies in shells that aren't named, such as most elements' outer s, or in no orbital, as between the atoms. Most metals' empty p shells aren't projected on, so their neighbours' counts and shares take in part of that weight.", "The d shell of Sc is wide enough to take in part of the neighbours' states, so its weight in the filled states and at the Fermi level can be too high.", "These states are calculated without spin–orbit coupling, which would split In 5p."], "structure": {"cell": {"a": 3.305, "c": 16.047}, "sites": [["Sc", "1a", 0, 0, 0], ["Pd", "1d", 0.5, 0.5, 0.5], ["Pd", "2h", 0.5, 0.5, 0.0975], ["Pd", "2h", 0.5, 0.5, 0.3004], ["In", "2g", 0, 0, 0.1989], ["In", "2g", 0, 0, 0.3998]], "relaxed_in": "r²SCAN", "starting_structure": "a calculated one from the Alexandria database"}, "values": {"filled_shells": {"Sc 3d": {"electrons_per_atom": 1.7, "centre_eV": -2.52, "lower_mark_eV": -4.6, "upper_mark_eV": -0.3}, "Pd 4d": {"electrons_per_atom": 9.4, "centre_eV": -3.37, "lower_mark_eV": -4.7, "upper_mark_eV": -2.0}, "In 5s": {"electrons_per_atom": 1.0, "centre_eV": -6.61, "lower_mark_eV": -8.9, "upper_mark_eV": -2.0}, "In 5p": {"electrons_per_atom": 2.1, "centre_eV": -3.78, "lower_mark_eV": -7.5, "upper_mark_eV": -0.6}}, "states_at_the_fermi_level_per_eV_per_atom": 0.37, "mean_states_per_eV_per_atom_in_ranges_from_the_fermi_level": {"−1.5 to 0 eV": 0.43, "−0.3 to 0 eV": 0.42, "0 to 0.3 eV": 0.35, "0 to 1.5 eV": 0.38}, "shares_at_the_fermi_level_percent": {"In 5p": 34, "Pd 4d": 28, "Sc 3d": 14, "In 5s": 10, "the rest": 14}, "states_at_the_fermi_level_per_eV_per_atom_of_its_element": {"Sc 3d": 0.53, "Pd 4d": 0.2, "In 5s": 0.089, "In 5p": 0.31}}, "ground_state": {"method": "r²SCAN", "program": "our DFT code", "energy_above_hull_meV_per_atom": 42, "magnetic_order": "none"}, "notes_on_the_results": {"notes": ["Within 1.5 eV of the Fermi level the density of states, per eV and atom and averaged over about 0.1 eV, is highest (0.63) at +1.45 eV. Within 1.5 eV of the Fermi level it is lowest (0.22) at the lower end of that range."]}, "run_times": {"this_property": ["Our DFT code, r²SCAN single point with density of states (10 atoms, 363 k-points, 1,600-point k-mesh for the density of states): 21 s on 16 vCPUs (AMD EPYC)."]}}